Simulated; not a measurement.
{"formula": "CsMgUBr6", "space_group": "P-31c", "property": "band gap", "method": {"name": "HSE06, without phonons or spin–orbit coupling", "program": "dft", "known_error": "We have no test on such magnets, and in our tests on four magnetic dioxides of actinides HSE06 missed the measured gap by 0.3 eV on average."}, "notes": ["Spin–orbit coupling, which is left out, splits a partly filled f shell, and may change this gap markedly.", "The remaining notes are on the crystal's structure and ground state.", "The ground state's moments on uranium are the spins alone, without the orbital moments that spin–orbit coupling brings. The real moments on uranium, and their order, may be quite different, or they may vanish.", "r²SCAN+U can choose the wrong magnetic order, or give one to a crystal that really has none."], "caution": "The crystal's structure or ground state is in some doubt; see the notes after the results.", "structure": {"cell": {"a": 7.302, "c": 16.185}, "sites": [["Cs", "2b", 0, 0, 0], ["Mg", "2c", "1/3", "2/3", 0.25], ["U", "2d", "2/3", "1/3", 0.25], ["Br", "12i", 0.0239, 0.3811, 0.1513]], "relaxed_in": "r²SCAN+U (U = 1 eV on uranium)", "starting_structure": "a calculated one from the Alexandria database"}, "values": {"band_gap_eV": 3.01, "gap_type": "direct", "valence_top_at": "Γ", "conduction_bottom_at": "Γ", "least_direct_gap_eV": 3.01, "band_gap_with_spin_orbit_eV": null, "sizes_of_the_largest_moments_within_atomic_spheres_μB": {"U": 2.79}}, "ground_state": {"method": "r²SCAN+U", "program": "dft", "energy_above_hull_meV_per_atom": 40, "band_gap_eV": 2.51, "band_gap_with_spin_orbit_eV": 2.21, "magnetic_order": "ferromagnetic", "kind_of_order_is_decided_in_this_method": false}, "notes_on_the_results": {"notes": ["Both edges belong to the majority spin.", "HSE06 with spin–orbit coupling isn't set up here for magnets. The change that the coupling makes in r²SCAN+U would leave a gap of 2.71 eV, but what it does to this partly filled shell there needn't hold in HSE06.", "The remaining notes are on the crystal's structure and ground state.", "The magnetic order is undecided, since the lowest states are too close to rank with confidence. The spins lie 7.3 Å or more apart and hardly couple, so they would be paramagnetic at all but the lowest temperatures."]}, "run_times": {"this_property": ["HSE06 single point with band energies (18 atoms, 12 k-points, bands at 5 k-points, spin-polarised): 9.8 min on 16 vCPUs (Intel Xeon).", "HSE06 single point with band energies (18 atoms, 12 k-points, bands at 5 k-points, spin-polarised): 5.9 min on 32 vCPUs (Intel Xeon).", "PBEsol+U single point, 6 runs (18 atoms, 4 k-points, spin-polarised): 12 s to 3.7 min each on 4 vCPUs (Intel Xeon), summing to 14 min.", "PBEsol+U search for the lowest filling of the orbitals (18 atoms, 4 k-points, spin-polarised, light settings): 5.9 min on 4 vCPUs (Intel Xeon).", "Together these used 7.1 vCPU-hours."]}}